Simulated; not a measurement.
{"formula": "CuAu6Zn2", "space_group": "P4_2/mnm", "property": "Mössbauer parameters", "of": {"nucleus": "197Au"}, "method": {"name": "r²SCAN", "program": "dft", "known_error": "Those of linear gold(I) were 11 to 38% too small, and those of square-planar gold(III) up to 1.9 mm/s off, most of all where the measured one is near zero."}, "notes": ["Spin–orbit coupling is left out, which can move the gradients at and beside Au. In our tests it moved some heavy elements' by next to nothing, and Bi's in Bi₂Se₃ by over half.", "Where the asymmetry is near 1, the signs and Vzz's axis say little."], "caution": "Some of these results are doubtful; see the notes after them.", "values": {"sites": {"Au1": {"isomer_shift_mm_per_s": null, "quadrupole_splitting_mm_per_s": 0.5, "Vzz_1e21_V_per_m2": 4.23, "asymmetry": 0.86, "Vzz_axis": "at right angles to c"}, "Au2": {"isomer_shift_mm_per_s": null, "quadrupole_splitting_mm_per_s": 0.61, "Vzz_1e21_V_per_m2": 5.46, "asymmetry": 0.59, "Vzz_axis": "at right angles to c"}}}, "structure": {"cell": {"a": 8.313, "c": 4.173}, "sites": [["Cu", "2a", 0, 0, 0], ["Au", "4f", 0.3621, 0.3621, 0], ["Au", "8i", 0.0147, 0.3225, 0], ["Zn", "4g", 0.3141, 0.6859, 0]], "relaxed_in": "r²SCAN", "starting_structure": "a calculated one from the Alexandria database"}, "ground_state": {"method": "r²SCAN", "program": "dft", "energy_above_hull_meV_per_atom": 2, "magnetic_order": "none"}, "notes_on_the_results": {"notes": ["The parameters are for atoms at rest. Velocities are for the γ ray of 77.3 keV. The splitting has the sign of eQVzz, for the ground level's tabulated quadrupole moment Q of +547 mb (Stone, IAEA, INDC(NDS)-0833, 2021). A site's number counts its element's sites in the structure's order.", "At Au1 the isomer shift comes out as +0.79 mm/s.", "At Au1, a coarser mesh of k-points changes the quadrupole splitting by 0.02 mm/s.", "At Au2 the isomer shift comes out as +0.65 mm/s.", "At Au2, a coarser mesh of k-points changes the quadrupole splitting by 0.03 mm/s.", "By Löwdin's projections in the DFT code, Au1's d orbitals hold 9.77 electrons, and dxy + dx²−y² − (dxz + dyz)/2 − dz² is −0.01, with z along the axis of Vzz; Au2's d orbitals hold 9.78 electrons, and dxy + dx²−y² − (dxz + dyz)/2 − dz² is 0.00, with z along the axis of Vzz. These counts move charge from anions to cations, so they compare only between sites with like neighbours, and to about 0.03 electron. A positive imbalance makes Vzz more positive, but uneven p orbitals, which aren't counted, often outweigh it.", "The isomer shift is against a source in Pt, from the density at the nucleus by a straight line that is fitted to the measured shifts of 12 sites. It misses those by nearly a fifth of their range, so the shift isn't given as a value."]}, "run_times": {"this_property": ["r²SCAN single point with electric field gradients (18 atoms, 648 k-points): 63 s on 4 vCPUs (Intel Xeon).", "r²SCAN single point with electric field gradients on a coarser k-mesh as a check (18 atoms, 300 k-points): 26 s on 4 vCPUs (Intel Xeon).", "r²SCAN single point (18 atoms, 300 k-points): 48 s on 4 vCPUs (AMD EPYC).", "Together these used 9.1 vCPU-minutes."]}}